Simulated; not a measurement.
{"formula": "VIr3", "space_group": "Pm-3m", "property": "surface energy and work function", "of": {"face": "(1 0 0)", "terminations": ["2 Ir, with VIr at 1.91 Å beneath it as cut", "VIr, with 2 Ir at 1.91 Å beneath it as cut"]}, "method": {"name": "r²SCAN on a slab", "program": "dft", "known_error": "In our r²SCAN tests, work functions were 0.2 eV too low on average and up to 0.7 (37 faces of 16 crystals), and five elements' mean surface energies within 21% of measurement; compounds' are untested."}, "notes": ["The surface stress is rough: in our test on one face of a metal, it went from 0.8 to 1.9 N/m with the mesh and the thickness.", "The cut breaks 27.6 Ir–Ir (2.69 Å) and 27.6 V–Ir (2.69 Å) bonds per nm², for the two new faces together.", "The slab's two sides differ, so its energy and stress are their means, and any pair of numbers is in the order of the terminations.", "The slab is bare and stoichiometric. A learned potential (PET-OMat) chose its cut and starting positions, from which r²SCAN relaxed it, with its middle held. A reconstruction may have been missed, and no other thickness was tried.", "The values leave out spin–orbit coupling.", "The remaining notes are on the crystal's structure and ground state.", "A real form can lie above another if it is made at high pressure or temperature. DFT can also misrank two forms, as r²SCAN puts rutile above anatase, and hcp Co above bcc."], "caution": "The crystal's structure or ground state is in some doubt; see the notes after the results.", "structure": {"cell": {"a": 3.809}, "sites": [["V", "1a", 0, 0, 0], ["Ir", "3c", 0, 0.5, 0.5]], "relaxed_in": "r²SCAN", "starting_structure": "a measured one from the Crystallography Open Database", "slab": {"atoms": 16, "thickness_A": 15.2, "surface_cell": {"a": 3.81, "b": 3.81, "gamma": 90.0}}}, "values": {"mean_surface_energy_J_per_m2": 3.44, "work_function_eV": [5.09, 5.15], "mean_tensile_surface_stress_averaged_over_directions_N_per_m": 2.8, "outer_atoms_move_out_from_slab_middle_A": [{"Ir": -0.1}, {"V": -0.09, "Ir": -0.03}]}, "ground_state": {"method": "r²SCAN", "program": "dft", "energy_above_hull_meV_per_atom": 19, "magnetic_order": "none"}, "notes_on_the_results": {"notes": ["The remaining notes are on the crystal's structure and ground state.", "The crystal lies 19 meV per atom above another structure of this formula, one from the Materials Project in space group P6_3/mmc."]}, "run_times": {"this_property": ["The learned potential PET-OMat, screening and relaxations of candidate slabs, 3 runs (at most 112 atoms): from 25 s (1 face) to 36 s (8 faces) on 16 vCPUs, summing to 89 s.", "r²SCAN relaxation in a fixed cell, 4 runs (cell with vacuum): from 35 s (28 atoms, 49 k-points, 4 steps) to 11 min (48 atoms, 35 k-points, 5 steps) on 16 vCPUs, summing to 14 min.", "r²SCAN single point, 3 runs (cell with vacuum): from 15 s (28 atoms, 121 k-points) to 1.9 min (48 atoms, 88 k-points) on 16 vCPUs (AMD EPYC), summing to 3.2 min.", "r²SCAN single point, 5 runs: from 29 s (4 atoms, 4,050 k-points) to 3.1 min (8 atoms, 2,200 k-points) on 4 vCPUs, summing to 8.2 min.", "Together these used 5.6 vCPU-hours.", "These runs were for 4 cuts of its faces together."]}}